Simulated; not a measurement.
{"formula": "Ti4CoZn", "space_group": "P4/mmm", "property": "magnetocrystalline anisotropy and orbital moments", "method": {"name": "r²SCAN with spin–orbit coupling, in the projected form, by second variation, summed by tetrahedra", "program": "dft", "known_error": "On 20 ferromagnetic metals in our tests, given their measured structures and orders, it had the measured easy direction for 16 and the anisotropy constant within a factor of two for 10, but another order can reverse its sign. r²SCAN has no unique form for spins that can tilt. On 60 random magnets with small cells, in the DFT code but with smearing, older PAW data and coarser k-meshes, the spin–orbit part in its multicollinear form, which we trust less, differed from the projected form's by a median of 21%, and had the other sign for 6. In the projected form, second variation came within 10% of self-consistent runs for 56 of the 58 of those that had both."}, "notes": ["The anisotropy is for 0 K, and includes the dipolar energy. We haven't tested the orbital moments against measurements.", "An element's sites are numbered as they come in the structure.", "The remaining notes are on the crystal's structure and ground state.", "r²SCAN can give a metal moments that are too large, or that the real one lacks, and can choose the wrong order."], "caution": "The crystal's structure or ground state is in some doubt; see the notes after the results.", "values": {"anisotropy_constant_MJ_per_m3": -0.048, "anisotropy_energy_meV_per_magnetic_atom": -0.027, "easy_plane_at_right_angles_to": "c", "direction_is_clear_of_the_k_point_error": true, "orbital_moments_μB": {"spins along c": {"Ti1": -0.002, "Ti2": -0.007, "Co": 0.039}, "spins along a": {"Ti1": -0.002, "Ti2": -0.006, "Co": 0.041}}}, "structure": {"cell": {"a": 2.988, "c": 10.241}, "sites": [["Ti", "2g", 0, 0, 0.3272], ["Ti", "2h", 0.5, 0.5, 0.1467], ["Co", "1a", 0, 0, 0], ["Zn", "1d", 0.5, 0.5, 0.5]], "relaxed_in": "r²SCAN", "starting_structure": "a calculated one from the Open Quantum Materials Database"}, "ground_state": {"method": "r²SCAN", "program": "dft", "energy_above_hull_meV_per_atom": 0, "magnetic_order": "antiferromagnetic", "kind_of_order_is_decided_in_this_method": false}, "notes_on_the_results": {"notes": ["In the calculated order, spins are parallel out to 9.45 Å, and opposed in all of the Co–Co pairs at 10.24 Å and in all at 10.67 Å. The real crystal's pattern can be another.", "Spin–orbit coupling is added to the collinear state by second variation. In r²SCAN the spin moments within atomic spheres are Ti1 ±0.08, Ti2 ±0.15, Co ±1.26 μB.", "The spins lie in the plane at right angles to c. Along c they cost 0.0272 meV per magnetic atom more, so K = −0.048 MJ/m³.", "In meV per magnetic atom, the energy along a less that along c is made of −0.0183 from spin–orbit coupling in second variation with smearing, +0.0004 from removing the smearing and −0.0093 from the dipolar fields between the atoms (without a sample's shape). Half the change in each element's spin–orbit energy is Ti +0.0024, Co −0.0212, Zn +0.0003. That splits what two elements cause together equally between them, and would add up to the first part if second order were exact.", "Orbital moments are means over a site's atoms, projected on orthogonalised (Löwdin) atomic orbitals, in second variation, and positive where parallel to the atom's spin.", "The dipolar part is summed over the spin density of the run without spin–orbit coupling. It leaves out each atom's field on itself, taking an atom to be all the points that lie nearest to it. With touching spheres as the atoms, it would be −0.0084 meV per magnetic atom, in place of −0.0093.", "In its projected form, r²SCAN sees the spin density only along the direction that is being tested, so a tilt of the spins away from that direction has no exchange field.", "The finest k-mesh has 1,936 points. The directions' energies are summed on it by tetrahedra, which have no smearing but converge more slowly with the k-mesh. The density, the spin and orbital moments and the elements' shares have a Gaussian smearing of 0.1 eV. The PAW data and the cutoff, of 561 eV, are the defaults of the DFT code.", "The remaining notes are on the crystal's structure and ground state.", "The magnetic order is undecided, since the lowest states are too close to rank with confidence."]}, "run_times": {"this_property": ["r²SCAN single point (12 atoms, 242 k-points, spin-polarised): 32 s on 4 vCPUs (Intel Xeon).", "NumPy and SciPy, dipolar sum over the spin density: 6 s on 4 vCPUs (Intel Xeon).", "r²SCAN single point with force-theorem magnetic anisotropy, continued from the converged state, 2 runs (12 atoms, 242 k-points, spin-polarised): 1.8 min and 6.4 min (1,936-point k-mesh for the non-self-consistent bands) on 4 vCPUs (Intel Xeon).", "Together these used 35 vCPU-minutes."]}}